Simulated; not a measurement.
{"series": "Wet etching by Br₂, as an oxidant, with 3 further water molecules: Cd(OH)(H₂O)₂ bound to a chalcogen", "what_changes": "the group that leaves", "about": "These values are gathered from the members' own records, and the series may have further members that aren't given here. A pair of members is compared in the methods that have both. The methods disagree on it if two put it in opposite orders, each by more than any stated margin, and it's otherwise too close to tell if one is within that margin. Signs are counted likewise. A percentage is null where the mean size is within the margin. Agreement between methods doesn't show that they're right.", "quantities": [{"quantity": "the free-energy barrier at 25 °C, in kJ/mol, as the largest rise from the separate reactants, their complex or an intermediate", "methods_and_checks": ["Each cluster is a free molecule, whose name gives the bond that breaks after a dash, or as atoms 1 and 2 of its SMILES, and one step's rate isn't a film's etch rate. The functionals' values are def2-TZVPD single points by PySCF 2.15.1, in SMD water unless another continuum is named, on B3LYP-D4's structures, which a learned potential proposed, and with B3LYP-D4's vibrations. Any CCSD(T) is Psi4 1.11's DLPNO, with MP2's correction to the basis limit and ωB97M-V's solvation. The separate reactants are the cluster alone, and the etchant with its waters, each at 1 mol/L but for water, which is pure. Every method's barrier is along the path whose top is the lowest found by ωB97M-V, though it may start from a minimum beside that path, and every method's highest free energy is on that same path, which needn't be the lowest by the other methods. These calculations missed their check against measurements. ωB97M-V's barriers are 13 kJ/mol (17%) off on average for molecules in water, and order 49 of 53 clearly different pairs rightly, but its differences are about as far off as the measured ones are large. Against films' etch rates it's 27 kJ/mol (30%) off for Si, Ge and their compounds, and 44 (54%) too low for metals' oxides. It orders only 24 of 35 clear pairs of films rightly, and wrongly makes nitride faster than silica in dilute HF, and Ge slower than Si in H₂O₂.", "A metal starts with at most four neighbours here, fewer than it has in many solids, and so may react far more easily than its film. Its levels include its uptake of water, which is taken to be fast, so they aren't like for like with a nonmetal's. It can take up only the case's own few waters, which it shares with any second metal, so it may still have too few.", "The products' complex is the lowest oxidised form that was found, which may lie further steps beyond the last saddle."], "members": [{"member": "Cd(OH)(H₂O)₂–SH", "note": "Oxidation in several steps.", "ωB97M-V": 37.2, "PBE0-D3(BJ)": 49.5, "r²SCAN-D4": 41.5, "LC-ωPBE-D3(BJ)": 42.4, "ωB97M-V in C-PCM": 35.6}, {"member": "Cd(OH)(H₂O)₂–SeH", "note": "Oxidation in several steps. Its record lists a doubt.", "ωB97M-V": 11.3, "PBE0-D3(BJ)": 14.0, "r²SCAN-D4": 23.3, "LC-ωPBE-D3(BJ)": 8.2, "ωB97M-V in C-PCM": 9.8}, {"member": "Cd(OH)(H₂O)₂–TeH", "note": "Oxidation in several steps. Its record lists a doubt.", "ωB97M-V": 11.8, "PBE0-D3(BJ)": 12.9, "r²SCAN-D4": 15.8, "LC-ωPBE-D3(BJ)": 8.7, "ωB97M-V in C-PCM": 10.3}], "agreement": {"margin": 4.0, "all methods": {"on_each_member's_sign": {"agree": 3, "disagree": 0}, "on_each_pair's_order": {"agree": 2, "disagree": 0, "too_close_to_tell": 1}}, "PBE0-D3(BJ) against ωB97M-V": {"on_each_member's_sign": {"agree": 3, "disagree": 0}, "on_each_pair's_order": {"agree": 2, "disagree": 0, "too_close_to_tell": 1}, "mean_difference": 5.37, "mean_absolute_difference_as_percent_of_the_mean_size": 26.7, "mean_absolute_difference_in_changes_between_members_as_percent_of_their_mean_size": 43.2}, "r²SCAN-D4 against ωB97M-V": {"on_each_member's_sign": {"agree": 3, "disagree": 0}, "on_each_pair's_order": {"agree": 2, "disagree": 0, "too_close_to_tell": 1}, "mean_difference": 6.77, "mean_absolute_difference_as_percent_of_the_mean_size": 33.7, "mean_absolute_difference_in_changes_between_members_as_percent_of_their_mean_size": 30.9}, "LC-ωPBE-D3(BJ) against ωB97M-V": {"on_each_member's_sign": {"agree": 3, "disagree": 0}, "on_each_pair's_order": {"agree": 2, "disagree": 0, "too_close_to_tell": 1}, "mean_difference": -0.333, "mean_absolute_difference_as_percent_of_the_mean_size": 18.9, "mean_absolute_difference_in_changes_between_members_as_percent_of_their_mean_size": 32.0}, "ωB97M-V in C-PCM against ωB97M-V": {"on_each_member's_sign": {"agree": 3, "disagree": 0}, "on_each_pair's_order": {"agree": 2, "disagree": 0, "too_close_to_tell": 1}, "mean_difference": -1.53, "mean_absolute_difference_as_percent_of_the_mean_size": 7.6, "mean_absolute_difference_in_changes_between_members_as_percent_of_their_mean_size": 0.4}}}, {"quantity": "the path's highest free energy above the separate reactants at 25 °C, in kJ/mol", "methods_and_checks": ["Each cluster is a free molecule, whose name gives the bond that breaks after a dash, or as atoms 1 and 2 of its SMILES, and one step's rate isn't a film's etch rate. The functionals' values are def2-TZVPD single points by PySCF 2.15.1, in SMD water unless another continuum is named, on B3LYP-D4's structures, which a learned potential proposed, and with B3LYP-D4's vibrations. Any CCSD(T) is Psi4 1.11's DLPNO, with MP2's correction to the basis limit and ωB97M-V's solvation. The separate reactants are the cluster alone, and the etchant with its waters, each at 1 mol/L but for water, which is pure. Every method's barrier is along the path whose top is the lowest found by ωB97M-V, though it may start from a minimum beside that path, and every method's highest free energy is on that same path, which needn't be the lowest by the other methods. These calculations missed their check against measurements. ωB97M-V's barriers are 13 kJ/mol (17%) off on average for molecules in water, and order 49 of 53 clearly different pairs rightly, but its differences are about as far off as the measured ones are large. Against films' etch rates it's 27 kJ/mol (30%) off for Si, Ge and their compounds, and 44 (54%) too low for metals' oxides. It orders only 24 of 35 clear pairs of films rightly, and wrongly makes nitride faster than silica in dilute HF, and Ge slower than Si in H₂O₂.", "A metal starts with at most four neighbours here, fewer than it has in many solids, and so may react far more easily than its film. Its levels include its uptake of water, which is taken to be fast, so they aren't like for like with a nonmetal's. It can take up only the case's own few waters, which it shares with any second metal, so it may still have too few.", "The products' complex is the lowest oxidised form that was found, which may lie further steps beyond the last saddle."], "members": [{"member": "Cd(OH)(H₂O)₂–SH", "ωB97M-V": 10.4, "PBE0-D3(BJ)": 5.4, "r²SCAN-D4": 6.7, "LC-ωPBE-D3(BJ)": 7.4, "ωB97M-V in C-PCM": -6.3}, {"member": "Cd(OH)(H₂O)₂–SeH", "ωB97M-V": 11.3, "PBE0-D3(BJ)": 6.4, "r²SCAN-D4": 9.4, "LC-ωPBE-D3(BJ)": 8.2, "ωB97M-V in C-PCM": -4.1}, {"member": "Cd(OH)(H₂O)₂–TeH", "ωB97M-V": 11.8, "PBE0-D3(BJ)": 3.8, "r²SCAN-D4": 5.9, "LC-ωPBE-D3(BJ)": 8.7, "ωB97M-V in C-PCM": -3.6}], "agreement": {"margin": 4.0, "all methods": {"on_each_member's_sign": {"agree": 0, "disagree": 2, "too_close_to_tell": 1}, "on_each_pair's_order": {"agree": 0, "disagree": 0, "too_close_to_tell": 3}}, "PBE0-D3(BJ) against ωB97M-V": {"on_each_member's_sign": {"agree": 2, "disagree": 0, "too_close_to_tell": 1}, "on_each_pair's_order": {"agree": 0, "disagree": 0, "too_close_to_tell": 3}, "mean_difference": -5.97, "mean_absolute_difference_as_percent_of_the_mean_size": 53.4, "mean_absolute_difference_in_changes_between_members_as_percent_of_their_mean_size": null}, "r²SCAN-D4 against ωB97M-V": {"on_each_member's_sign": {"agree": 3, "disagree": 0}, "on_each_pair's_order": {"agree": 0, "disagree": 0, "too_close_to_tell": 3}, "mean_difference": -3.83, "mean_absolute_difference_as_percent_of_the_mean_size": 34.3, "mean_absolute_difference_in_changes_between_members_as_percent_of_their_mean_size": null}, "LC-ωPBE-D3(BJ) against ωB97M-V": {"on_each_member's_sign": {"agree": 3, "disagree": 0}, "on_each_pair's_order": {"agree": 0, "disagree": 0, "too_close_to_tell": 3}, "mean_difference": -3.07, "mean_absolute_difference_as_percent_of_the_mean_size": 27.5, "mean_absolute_difference_in_changes_between_members_as_percent_of_their_mean_size": null}, "ωB97M-V in C-PCM against ωB97M-V": {"on_each_member's_sign": {"agree": 0, "disagree": 2, "too_close_to_tell": 1}, "on_each_pair's_order": {"agree": 0, "disagree": 0, "too_close_to_tell": 3}, "mean_difference": -15.8, "mean_absolute_difference_as_percent_of_the_mean_size": 141.8, "mean_absolute_difference_in_changes_between_members_as_percent_of_their_mean_size": null}}}, {"quantity": "the free energy of the whole reaction with the neutral reagent, between separate molecules with no explicit water at 25 °C, in kJ/mol", "methods_and_checks": ["Each cluster is a free molecule, whose name gives the bond that breaks after a dash, or as atoms 1 and 2 of its SMILES, and one step's rate isn't a film's etch rate. The functionals' values are def2-TZVPD single points by PySCF 2.15.1, in SMD water unless another continuum is named, on B3LYP-D4's structures, which a learned potential proposed, and with B3LYP-D4's vibrations. Any CCSD(T) is Psi4 1.11's DLPNO, with MP2's correction to the basis limit and ωB97M-V's solvation. The separate reactants are the cluster alone, and the etchant with its waters, each at 1 mol/L but for water, which is pure.", "Against eight measured equilibria, ωB97M-V's net reactions are 28 kJ/mol (109%) too favourable for the four in which HF replaces a borate's OH, and 6 (47%) off on average for the rest."], "members": [{"member": "Cd(OH)(H₂O)₂–SH", "ωB97M-V": -94.4, "PBE0-D3(BJ)": -91.1, "r²SCAN-D4": -91.1, "LC-ωPBE-D3(BJ)": -95.5, "CCSD(T)": -91.4, "ωB97M-V in C-PCM": -92.8}, {"member": "Cd(OH)(H₂O)₂–SeH", "ωB97M-V": -114.0, "PBE0-D3(BJ)": -109.7, "r²SCAN-D4": -110.9, "LC-ωPBE-D3(BJ)": -113.0, "CCSD(T)": -111.7, "ωB97M-V in C-PCM": -106.1}, {"member": "Cd(OH)(H₂O)₂–TeH", "ωB97M-V": -153.3, "PBE0-D3(BJ)": -147.1, "r²SCAN-D4": -150.7, "LC-ωPBE-D3(BJ)": -153.7, "CCSD(T)": -151.0, "ωB97M-V in C-PCM": -140.0}], "agreement": {"margin": 4.0, "all methods": {"on_each_member's_sign": {"agree": 3, "disagree": 0}, "on_each_pair's_order": {"agree": 3, "disagree": 0}}, "PBE0-D3(BJ) against ωB97M-V": {"on_each_member's_sign": {"agree": 3, "disagree": 0}, "on_each_pair's_order": {"agree": 3, "disagree": 0}, "mean_difference": 4.6, "mean_absolute_difference_as_percent_of_the_mean_size": 3.8, "mean_absolute_difference_in_changes_between_members_as_percent_of_their_mean_size": 4.9}, "r²SCAN-D4 against ωB97M-V": {"on_each_member's_sign": {"agree": 3, "disagree": 0}, "on_each_pair's_order": {"agree": 3, "disagree": 0}, "mean_difference": 3.0, "mean_absolute_difference_as_percent_of_the_mean_size": 2.5, "mean_absolute_difference_in_changes_between_members_as_percent_of_their_mean_size": 1.2}, "LC-ωPBE-D3(BJ) against ωB97M-V": {"on_each_member's_sign": {"agree": 3, "disagree": 0}, "on_each_pair's_order": {"agree": 3, "disagree": 0}, "mean_difference": -0.167, "mean_absolute_difference_as_percent_of_the_mean_size": 0.7, "mean_absolute_difference_in_changes_between_members_as_percent_of_their_mean_size": 3.6}, "CCSD(T) against ωB97M-V": {"on_each_member's_sign": {"agree": 3, "disagree": 0}, "on_each_pair's_order": {"agree": 3, "disagree": 0}, "mean_difference": 2.53, "mean_absolute_difference_as_percent_of_the_mean_size": 2.1, "mean_absolute_difference_in_changes_between_members_as_percent_of_their_mean_size": 1.2}, "ωB97M-V in C-PCM against ωB97M-V": {"on_each_member's_sign": {"agree": 3, "disagree": 0}, "on_each_pair's_order": {"agree": 3, "disagree": 0}, "mean_difference": 7.6, "mean_absolute_difference_as_percent_of_the_mean_size": 6.3, "mean_absolute_difference_in_changes_between_members_as_percent_of_their_mean_size": 19.9}}}]}